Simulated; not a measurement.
{"formula": "C15H18N2O3", "space_group": "P-1", "property": "Bader charges", "method": {"name": "r²SCAN+rVV10, with Bader's analysis of the density", "program": "our DFT code", "known_error": "In our tests on over 100 crystals, our DFT code's and VASP's mean charges of an element differed by 0.01 e in the median, and by about 0.3 e at most, in perchlorates, where our DFT code's match a calculation with all the electrons."}, "notes": ["Sites are numbered by element in the order of the structure's list, and are given only where an element's atoms differ by 0.05 e or more.", "A Bader charge is not an oxidation state: in a salt it's usually smaller, and in an alloy it also counts how the atoms share the space.", "Our own script averages the atoms' charges, and gives any maximum of the density on a bond between two like atoms of a non-metal or metalloid to those atoms."], "caution": "The crystal's structure or ground state is in some doubt; see the notes after the results.", "structure": {"cell": {"a": 7.802, "b": 8.518, "c": 10.783, "alpha": 83.66, "beta": 74.15, "gamma": 66.53}, "sites": [["C", "2i", 0.0289, 0.2878, 0.4791], ["C", "2i", 0.0442, 0.8282, 0.3102], ["C", "2i", 0.0888, 0.6922, 0.396], ["C", "2i", 0.1161, 0.0194, 0.6542], ["C", "2i", 0.1872, 0.1374, 0.4407], ["C", "2i", 0.1926, 0.4002, 0.7727], ["C", "2i", 0.2319, 0.003, 0.5287], ["C", "2i", 0.2523, 0.3745, 0.9907], ["C", "2i", 0.3346, 0.7373, 0.1272], ["C", "2i", 0.3369, 0.3051, 0.8531], ["C", "2i", 0.3793, 0.1138, 0.8529], ["C", "2i", 0.3915, 0.3355, 0.0738], ["C", "2i", 0.4004, 0.7255, 0.9895], ["C", "2i", 0.4358, 0.7208, 0.5711], ["C", "2i", 0.477, 0.6631, 0.2068], ["H", "2i", -0.0002, 0.3923, 0.4107], ["H", "2i", 0.07, 0.8637, 0.11], ["H", "2i", 0.0552, 0.3862, 0.8143], ["H", "2i", 0.1469, 0.9182, 0.7248], ["H", "2i", 0.1386, 0.3298, 0.0428], ["H", "2i", 0.2047, 0.571, 0.3635], ["H", "2i", 0.1633, 0.5371, 0.7687], ["H", "2i", 0.1829, 0.5145, 0.988], ["H", "2i", 0.2784, 0.1244, 0.3435], ["H", "2i", 0.2471, 0.3492, 0.6747], ["H", "2i", 0.2503, 0.0901, 0.9042], ["H", "2i", 0.3179, 0.675, 0.6006], ["H", "2i", 0.413, 0.7164, 0.3039], ["H", "2i", 0.4231, 0.0666, 0.7544], ["H", "2i", 0.4637, 0.7543, 0.6564], ["H", "2i", 0.4345, 0.3789, 0.4826], ["H", "2i", 0.4945, 0.0388, 0.9002], ["H", "2i", 0.5122, 0.5244, 0.2143], ["O", "2i", 0.1045, 0.8286, 0.951], ["O", "2i", 0.3293, 0.3563, 0.1908], ["O", "2i", 0.3909, 0.8615, 0.4842], ["N", "2i", 0.1478, 0.8144, 0.1791], ["N", "2i", 0.2866, 0.7635, 0.9066]], "relaxed_in": "r²SCAN+rVV10", "starting_structure": "a measured one from the Crystallography Open Database"}, "values": {"mean_charges_e": {"C": 0.22, "H": 0.08, "O": -0.99, "N": -0.83}, "charges_of_unlike_sites_e": {"C1": -0.03, "C2": 0.34, "C3": -0.02, "C4": -0.01, "C5": -0.01, "C6": -0.02, "C7": 0.54, "C8": -0.04, "C9": 0.59, "C10": 0.1, "C11": -0.03, "C12": 1.01, "C13": 0.43, "C14": 0.44, "C15": -0.02, "H1": 0.07, "H2": 0.53, "H3": 0.02, "H4": 0.11, "H5": 0.06, "H6": 0.08, "H7": 0.01, "H8": 0.05, "H9": 0.09, "H10": 0.01, "H11": 0.02, "H12": 0.03, "H13": 0.07, "H14": 0.03, "H15": 0.09, "H16": 0.03, "H17": -0.01, "H18": 0.08, "O1": -0.6, "O2": -1.21, "O3": -1.16, "N1": -1.35, "N2": -0.32}, "mean_basin_volumes_Å3": {"C": 8.9, "H": 5.9, "O": 15.5, "N": 12.7}}, "ground_state": {"method": "r²SCAN+rVV10", "program": "our DFT code", "energy_above_hull_meV_per_atom": 232, "magnetic_order": "none"}, "notes_on_the_results": {"notes": ["The remaining notes are on the crystal's structure and ground state.", "Its volume ends 8% smaller than in the measured structure from which it began. The calculation leaves out thermal and zero-point expansion.", "In our tests on crystals of molecules, so narrow a gap in r²SCAN+rVV10 was typically 25 to 40% narrower than HSE06's, which may itself be too narrow."]}, "run_times": {"this_property": ["Our DFT code, r²SCAN+rVV10 single point with Bader charges (76 atoms, 75 k-points): 41 s on 16 vCPUs (AMD EPYC)."]}}